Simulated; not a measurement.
{"formula": "Cd4ZnF10", "space_group": "R-3m", "property": "band gap", "method": {"name": "HSE06, without phonons or spin–orbit coupling, but for the values that name the coupling", "program": "dft"}, "notes": ["Coordinates of k are in the reciprocal axes of the conventional cell."], "values": {"band_gap_eV": 4.97, "gap_type": "indirect", "valence_top_at": "zone-boundary point k = (0, 0.5, 1)", "conduction_bottom_at": "Γ", "least_direct_gap_eV": 5.66, "least_direct_gap_at": "Γ", "band_gap_with_spin_orbit_eV": 4.97}, "structure": {"cell": {"a": 3.784, "c": 45.398}, "sites": [["Cd", "6c", 0, 0, 0.2012], ["Cd", "6c", 0, 0, 0.3963], ["Zn", "3a", 0, 0, 0], ["F", "6c", 0, 0, 0.0449], ["F", "6c", 0, 0, 0.1495], ["F", "6c", 0, 0, 0.253], ["F", "6c", 0, 0, 0.3465], ["F", "6c", 0, 0, 0.448]], "relaxed_in": "r²SCAN", "starting_structure": "a calculated one from the Alexandria database"}, "ground_state": {"method": "r²SCAN", "program": "dft", "energy_above_hull_meV_per_atom": 36, "band_gap_eV": 3.46, "magnetic_order": "none"}, "notes_on_the_results": {"notes": ["Spin–orbit coupling doesn't change the gap in r²SCAN on this structure, and so is taken not to change HSE06's."], "on_the_method": {"known_error": "In our tests on ten ionic halides to which it gave 4 to 6 eV, HSE06 was 1.1 to 2.6 eV narrower than the measured band gap."}}, "run_times": {"this_property": ["HSE06 single point with band energies (15 atoms, 25 k-points, bands at 4 k-points): 24 s on 16 vCPUs (Intel Xeon).", "r²SCAN+SOC single point with band energies (15 atoms, 64 k-points, with a search for the band edges over many further k-points): 10 s on 16 vCPUs (Intel Xeon).", "Together these used 9.1 vCPU-minutes.", "Of these, the runs added for a study of the band edges with spin–orbit coupling (methods run: r²SCAN+SOC) used 2.7 vCPU-minutes.", "A calculation may also rest on runs that weren't added for it."]}}